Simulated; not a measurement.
{"formula": "Hf4FeAl", "space_group": "P4/mcc", "property": "Bader charges", "method": {"name": "r²SCAN, with Bader's analysis of the density", "program": "our DFT code", "known_error": "In our tests on over 100 crystals, our DFT code's and VASP's mean charges of an element differed by 0.01 e in the median, and by about 0.3 e at most, in perchlorates, where our DFT code's match a calculation with all the electrons."}, "notes": ["A Bader charge is not an oxidation state: in a salt it's usually smaller, and in an alloy it also counts how the atoms share the space.", "Our own script averages the atoms' charges, and gives any maximum of the density on a bond between two like atoms of a non-metal or metalloid to those atoms.", "Electrons between the atoms, as in an electride, count as an atom's unless the density has a maximum there.", "The values leave out spin–orbit coupling.", "The remaining notes are on the crystal's structure and ground state.", "r²SCAN puts the magnetic metals Cr, Fe and Co too low in energy beside many of their compounds, so one that has been made can seem unstable, most of all where that element is among its competing phases."], "values": {"mean_charges_e": {"Hf": 0.87, "Fe": -2.2, "Al": -1.27}, "mean_basin_volumes_Å3": {"Hf": 18.6, "Fe": 19.9, "Al": 22.5}}, "structure": {"cell": {"a": 6.481, "c": 5.554}, "sites": [["Hf", "8m", 0.1505, 0.31, 0], ["Fe", "2a", 0, 0, 0.25], ["Al", "2c", 0.5, 0.5, 0.25]], "relaxed_in": "r²SCAN", "starting_structure": "a calculated one from the Alexandria database"}, "ground_state": {"method": "r²SCAN", "program": "our DFT code", "energy_above_hull_meV_per_atom": 84, "magnetic_order": "none"}, "run_times": {"this_property": ["Our DFT code, r²SCAN single point with Bader charges (12 atoms, 384 k-points): 2.1 min on 4 vCPUs (Intel Xeon)."]}}